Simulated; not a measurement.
{"formula": "BaCuTaS4", "space_group": "P2_1/m", "property": "spin–orbit splittings at the band edges", "method": {"name": "r²SCAN with spin–orbit coupling", "program": "dft", "known_error": "In our tests on 11 semiconductors with no atom heavier than tellurium, r²SCAN's split-off energies were typically 5% under the measured ones (in Carrier and Wei, arXiv:cond-mat/0403409), while its gaps are usually too narrow, and its spin splittings have had only one test against measurement (Sakano et al., arXiv:1205.3005)."}, "notes": ["The bands, and so the gap, were made self-consistent with spin–orbit coupling, with no atom moved.", "The crystal has an inversion, which with time reversal keeps every level twofold, so no band's spins are split.", "Coordinates of k are in the reciprocal axes of the conventional cell.", "The remaining notes are on the crystal's structure and ground state.", "r²SCAN+rVV10 puts Cu's and Ag's filled d levels too high, so such a compound's gap is typically 0.6 to 1.1 eV too narrow, and can close."], "structure": {"cell": {"a": 5.49, "b": 7.136, "c": 9.16, "beta": 107.48}, "sites": [["Ba", "2e", 0.1905, 0.25, 0.355], ["Cu", "2e", 0.6507, 0.25, 0.7896], ["Ta", "2e", 0.1531, 0.25, 0.7921], ["S", "2e", 0.0059, 0.25, 0.9964], ["S", "2e", 0.7979, 0.25, 0.5767], ["S", "4f", 0.3885, 0.5074, 0.7795]], "relaxed_in": "r²SCAN+rVV10", "starting_structure": "a calculated one from the Alexandria database"}, "values": {"r²SCAN_gap_without_the_coupling_eV": 1.52, "r²SCAN_gap_with_the_coupling_eV": 1.5, "valence_top_at": "near k = (0.5, 0, 0.02)", "conduction_bottom_at": "zone-boundary point k = (0, 0, 0.5)", "valence_spin_splitting_meV": 0, "valence_spin_splitting_coefficient_α_eV_Å": 0, "conduction_spin_splitting_meV": 0, "conduction_spin_splitting_coefficient_α_eV_Å": 0}, "ground_state": {"method": "r²SCAN+rVV10", "program": "dft", "energy_above_hull_meV_per_atom": 68, "magnetic_order": "none"}, "notes_on_the_results": {"notes": ["Without the coupling, neither edge is a threefold level that lies clear of the other bands, so no split-off energy is given."]}, "run_times": {"this_property": ["r²SCAN single point (14 atoms, 36 k-points): 14 s on 4 vCPUs (AMD EPYC).", "r²SCAN single point (14 atoms, 120 k-points): 9 s on 16 vCPUs (AMD EPYC).", "r²SCAN single point with band energies, 2 runs (14 atoms, 36 k-points): 9 s (bands at 43 k-points) and 13 s (bands at 93 k-points) on 16 vCPUs (AMD EPYC).", "r²SCAN single point with band energies (14 atoms, 36 k-points, bands at 11 k-points): 15 s on 4 vCPUs (AMD EPYC).", "r²SCAN+SOC single point with band energies (14 atoms, 36 k-points, with a search for the band edges over many further k-points): 34 s on 16 vCPUs (AMD EPYC).", "Together these used 19 vCPU-minutes."]}}